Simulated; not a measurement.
{"formula": "SrNi3Si2", "space_group": "P6_3/mmc", "property": "band gap", "method": {"name": "HSE06, without phonons or spin–orbit coupling", "program": "dft", "known_error": "In our tests HSE06 closed several narrow gaps, of up to 0.3 eV, and an optical one of 0.75 eV. A zero can also be false where the real crystal has a lower symmetry."}, "structure": {"cell": {"a": 3.929, "c": 14.15}, "sites": [["Sr", "2b", 0, 0, 0.25], ["Ni", "2a", 0, 0, 0], ["Ni", "4f", "1/3", "2/3", 0.0776], ["Si", "4f", "1/3", "2/3", 0.5855]], "relaxed_in": "r²SCAN", "starting_structure": "a calculated one from the Open Quantum Materials Database"}, "values": {"band_gap_eV": 0.0}, "ground_state": {"method": "r²SCAN", "program": "dft", "energy_above_hull_meV_per_atom": 27, "band_gap_eV": 0.0, "magnetic_order": "none"}, "run_times": {"this_property": ["HSE06 single point with band energies (12 atoms, 98 k-points, bands at 7 k-points): 28 s on 16 vCPUs (AMD EPYC)."]}}